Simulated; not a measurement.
{"material": "amorphous Al₀.₇Si₀.₃O₀.₃₇N₀.₈₆ on 4H-SiC", "family": "amorphous insulators on GaN and silicon carbide", "design": {"channel": "4H-SiC", "host": "Al", "guest": "Si", "share": 0.3, "nitrogen": 0.7}, "what": "one periodic stack of amorphous Al₀.₇Si₀.₃O₀.₃₇N₀.₈₆ and 4H-SiC(0001), with two interfaces", "formula": "Al42C120H24N58O24Si138", "method": "Quenched from the melt with the learned potential PET-MAD, and partly relaxed in r²SCAN with the channel's inner planes held. The barriers use this stack's line-up, HSE06 edges for the channel, and dielectric-dependent PBE0 edges for the vibrating glass. The channel is two mirrored halves, whose backs are capped with hydrogen and face each other across a gap.", "check_against_measurements": {"summary": "Barriers for holes were compared with 18 photoemission values from three groups, mostly of simple oxides on GaN. A change of insulator within one group's values was 0.63 eV off, against 1.03 eV for predicting no change, but among the metal oxides alone it was hardly better than predicting no change. Barriers for electrons failed the same check (1.6 eV off, no better than no change), and oxynitrides, the interface's own dipole and the other properties are unchecked.", "properties": {"barrier for holes": {"bar": "missed, with an error in a change of 0.63 eV, where 0.5 was allowed and predicting no change gives 1.03", "least_change_taken_as_resolved": "0.65 eV"}}, "failed": {"barrier for electrons": "an error in a change of 1.63 eV, against a bar of 0.50 and 1.60 for predicting no change"}}, "known_limit": "Against 12 measured cases on GaN and SiC, ten of this method's conduction edges were within about 0.8 eV, as often high as low. MgO's was about 3 eV too low, and that of an oxide of Al and Ti 1.5 eV too high. So a change in the barrier for electrons between insulators was no better than predicting none.", "caveats": ["By our own rule, a cell is partly crystallised if its cations' strongest Bragg peak is over half a perfect crystal's. Glassy ones have 0.15 to 0.4 of it, and some lie between.", "The hybrid's gaps of these glasses can miss those of real films by about 2 eV either way. Silica's is 9.9 eV against a measured 8.9 (Afanas'ev and Stesmans, 2000), and MgO's barriers on GaN are 2.3 eV for holes and 0.1 for electrons, against a measured 1.2 and 2.8 (Supardan and colleagues, 2019)."], "quench_ps": 13.8, "partly_crystallised": false, "strongest_bragg_peak_of_the_cations": 0.295, "barriers_ev": {"electrons": 0.912, "holes": 0.756}, "r2scan_gap_at_one_k_point_ev": 2.122, "largest_force_left_ev_angstrom": 0.073, "structure_from_learned_potential": {"lattice_angstrom": [[9.228, 5.328, 0.0], [-9.228, 5.328, 0.0], [0.0, 0.0, 45.181]], "sites_fractional": [["Si", 0.9999, 0.5047, 0.6076], ["Si", 0.1672, 0.8383, 0.6057], ["Si", 0.0015, 0.0009, 0.6047], ["Si", 0.1684, 0.3392, 0.6078], ["Si", 0.3254, 0.6701, 0.6106], ["Si", 0.3394, 0.1751, 0.6058], ["Si", 0.5005, 0.5032, 0.6049], ["Si", 0.6747, 0.8279, 0.6074], ["Si", 0.5053, 0.0018, 0.6083], ["Si", 0.6692, 0.3311, 0.6059], ["Si", 0.828, 0.6566, 0.605], ["Si", 0.8397, 0.1669, 0.6094], ["C", 0.1656, 0.6694, 0.5927], ["C", 0.3386, 0.0045, 0.5933], ["C", 0.1673, 0.1693, 0.5925], ["C", 0.3323, 0.5058, 0.5932], ["C", 0.5024, 0.8314, 0.5962], ["C", 0.504, 0.3371, 0.5918], ["C", 0.6672, 0.6648, 0.5911], ["C", 0.8341, 1.0, 0.5934], ["C", 0.6704, 0.1635, 0.5936], ["C", 0.8343, 0.4966, 0.5911], ["C", 0.9964, 0.8314, 0.5923], ["C", 0.0002, 0.3357, 0.5945], ["Si", 0.1665, 0.6665, 0.5511], ["Si", 0.3349, 0.001, 0.5511], ["Si", 0.1668, 0.1675, 0.5508], ["Si", 0.3326, 0.5016, 0.5514], ["Si", 0.4999, 0.8323, 0.5522], ["Si", 0.5006, 0.3339, 0.5505], ["Si", 0.6665, 0.6662, 0.5501], ["Si", 0.833, 0.0002, 0.551], ["Si", 0.6675, 0.1658, 0.5513], ["Si", 0.8338, 0.4993, 0.5502], ["Si", 0.9992, 0.8327, 0.5505], ["Si", 0.9997, 0.3338, 0.5517], ["C", 0.1667, 0.5, 0.537], ["C", 0.3333, 0.8333, 0.537], ["C", 0.1667, 1.0, 0.537], ["C", 0.3333, 0.3333, 0.537], ["C", 0.5, 0.6667, 0.537], ["C", 0.5, 0.1667, 0.537], ["C", 0.6667, 0.5, 0.537], ["C", 0.8333, 0.8333, 0.537], ["C", 0.6667, 1.0, 0.537], ["C", 0.8333, 0.3333, 0.537], ["C", 0.0, 0.6667, 0.537], ["C", 0.0, 0.1667, 0.537], ["Si", 0.1667, 0.5, 0.4951], ["Si", 0.3333, 0.8333, 0.4951], ["Si", 0.1667, 1.0, 0.4951], ["Si", 0.3333, 0.3333, 0.4951], ["Si", 0.5, 0.6667, 0.4951], ["Si", 0.5, 0.1667, 0.4951], ["Si", 0.6667, 0.5, 0.4951], ["Si", 0.8333, 0.8333, 0.4951], ["Si", 0.6667, 1.0, 0.4951], ["Si", 0.8333, 0.3333, 0.4951], ["Si", 0.0, 0.6667, 0.4951], ["Si", 0.0, 0.1667, 0.4951], ["C", 0.1667, 0.6667, 0.4811], ["C", 0.3333, 0.0, 0.4811], ["C", 0.1667, 0.1667, 0.4811], ["C", 0.3333, 0.5, 0.4811], ["C", 0.5, 0.8333, 0.4811], ["C", 0.5, 0.3333, 0.4811], ["C", 0.6667, 0.6667, 0.4811], ["C", 0.8333, 0.0, 0.4811], ["C", 0.6667, 0.1667, 0.4811], ["C", 0.8333, 0.5, 0.4811], ["C", 0.0, 0.8333, 0.4811], ["C", 0.0, 0.3333, 0.4811], ["Si", 0.1667, 0.6667, 0.4393], ["Si", 0.3333, 0.0, 0.4393], ["Si", 0.1667, 0.1667, 0.4393], ["Si", 0.3333, 0.5, 0.4393], ["Si", 0.5, 0.8333, 0.4393], ["Si", 0.5, 0.3333, 0.4393], ["Si", 0.6667, 0.6667, 0.4393], ["Si", 0.8333, 0.0, 0.4393], ["Si", 0.6667, 0.1667, 0.4393], ["Si", 0.8333, 0.5, 0.4393], ["Si", 0.0, 0.8333, 0.4393], ["Si", 0.0, 0.3333, 0.4393], ["C", 1.0, 0.5, 0.4255], ["C", 0.1667, 0.8333, 0.4255], ["C", 0.0, 0.0, 0.4255], ["C", 0.1667, 0.3333, 0.4255], ["C", 0.3333, 0.6667, 0.4255], ["C", 0.3333, 0.1667, 0.4255], ["C", 0.5, 0.5, 0.4255], ["C", 0.6667, 0.8333, 0.4255], ["C", 0.5, 1.0, 0.4255], ["C", 0.6667, 0.3333, 0.4255], ["C", 0.8333, 0.6667, 0.4255], ["C", 0.8333, 0.1667, 0.4255], ["Si", 1.0, 0.5, 0.3836], ["Si", 0.1667, 0.8333, 0.3836], ["Si", 0.0, 0.0, 0.3836], ["Si", 0.1667, 0.3333, 0.3836], ["Si", 0.3333, 0.6667, 0.3836], ["Si", 0.3333, 0.1667, 0.3836], ["Si", 0.5, 0.5, 0.3836], ["Si", 0.6667, 0.8333, 0.3836], ["Si", 0.5, 1.0, 0.3836], ["Si", 0.6667, 0.3333, 0.3836], ["Si", 0.8333, 0.6667, 0.3836], ["Si", 0.8333, 0.1667, 0.3836], ["C", 0.1667, 0.6667, 0.3697], ["C", 0.3333, 0.0, 0.3697], ["C", 0.1667, 0.1667, 0.3697], ["C", 0.3333, 0.5, 0.3697], ["C", 0.5, 0.8333, 0.3697], ["C", 0.5, 0.3333, 0.3697], ["C", 0.6667, 0.6667, 0.3697], ["C", 0.8333, 0.0, 0.3697], ["C", 0.6667, 0.1667, 0.3697], ["C", 0.8333, 0.5, 0.3697], ["C", 0.0, 0.8333, 0.3697], ["C", 0.0, 0.3333, 0.3697], ["H", 0.1667, 0.6667, 0.346], ["H", 0.3333, 0.0, 0.346], ["H", 0.1667, 0.1667, 0.346], ["H", 0.3333, 0.5, 0.346], ["H", 0.5, 0.8333, 0.346], ["H", 0.5, 0.3333, 0.346], ["H", 0.6667, 0.6667, 0.346], ["H", 0.8333, 0.0, 0.346], ["H", 0.6667, 0.1667, 0.346], ["H", 0.8333, 0.5, 0.346], ["H", 0.0, 0.8333, 0.346], ["H", 0.0, 0.3333, 0.346], ["Si", 0.0031, 0.5081, 0.0011], ["Si", 0.1636, 0.836, 0.9999], ["Si", 0.0039, 0.004, 0.9995], ["Si", 0.1638, 0.3337, 0.9995], ["Si", 0.3312, 0.6693, 0.9991], ["Si", 0.3356, 0.1759, 0.0008], ["Si", 0.502, 0.5109, 0.9994], ["Si", 0.6705, 0.8438, 0.9992], ["Si", 0.4967, 0.0046, 0.0007], ["Si", 0.6648, 0.3401, 0.0005], ["Si", 0.8346, 0.6712, 0.9995], ["Si", 0.834, 0.1772, 0.0007], ["C", 0.1685, 0.6721, 0.0145], ["C", 0.3312, 0.0049, 0.0134], ["C", 0.1681, 0.1711, 0.014], ["C", 0.3315, 0.5032, 0.0132], ["C", 0.499, 0.8377, 0.0129], ["C", 0.5008, 0.342, 0.0142], ["C", 0.6693, 0.6747, 0.0133], ["C", 0.8361, 0.0085, 0.0135], ["C", 0.6627, 0.1703, 0.0142], ["C", 0.8336, 0.5041, 0.0141], ["C", 0.9992, 0.8359, 0.0142], ["C", 0.0018, 0.3402, 0.0142], ["Si", 0.167, 0.6672, 0.0559], ["Si", 0.3327, 0.0007, 0.0558], ["Si", 0.1668, 0.1674, 0.0558], ["Si", 0.3328, 0.5005, 0.0553], ["Si", 0.4998, 0.8339, 0.0554], ["Si", 0.5003, 0.3352, 0.0559], ["Si", 0.6674, 0.6682, 0.0554], ["Si", 0.8338, 0.0012, 0.0554], ["Si", 0.6657, 0.1669, 0.056], ["Si", 0.8334, 0.5008, 0.0558], ["Si", 0.9996, 0.8335, 0.0557], ["Si", 0.0007, 0.3346, 0.0559], ["C", 0.1667, 0.5, 0.0695], ["C", 0.3333, 0.8333, 0.0695], ["C", 0.1667, 1.0, 0.0695], ["C", 0.3333, 0.3333, 0.0695], ["C", 0.5, 0.6667, 0.0695], ["C", 0.5, 0.1667, 0.0695], ["C", 0.6667, 0.5, 0.0695], ["C", 0.8333, 0.8333, 0.0695], ["C", 0.6667, 1.0, 0.0695], ["C", 0.8333, 0.3333, 0.0695], ["C", 0.0, 0.6667, 0.0695], ["C", 0.0, 0.1667, 0.0695], ["Si", 0.1667, 0.5, 0.1115], ["Si", 0.3333, 0.8333, 0.1115], ["Si", 0.1667, 1.0, 0.1115], ["Si", 0.3333, 0.3333, 0.1115], ["Si", 0.5, 0.6667, 0.1115], ["Si", 0.5, 0.1667, 0.1115], ["Si", 0.6667, 0.5, 0.1115], ["Si", 0.8333, 0.8333, 0.1115], ["Si", 0.6667, 1.0, 0.1115], ["Si", 0.8333, 0.3333, 0.1115], ["Si", 0.0, 0.6667, 0.1115], ["Si", 0.0, 0.1667, 0.1115], ["C", 0.1667, 0.6667, 0.1254], ["C", 0.3333, 0.0, 0.1254], ["C", 0.1667, 0.1667, 0.1254], ["C", 0.3333, 0.5, 0.1254], ["C", 0.5, 0.8333, 0.1254], ["C", 0.5, 0.3333, 0.1254], ["C", 0.6667, 0.6667, 0.1254], ["C", 0.8333, 0.0, 0.1254], ["C", 0.6667, 0.1667, 0.1254], ["C", 0.8333, 0.5, 0.1254], ["C", 0.0, 0.8333, 0.1254], ["C", 0.0, 0.3333, 0.1254], ["Si", 0.1667, 0.6667, 0.1672], ["Si", 0.3333, 0.0, 0.1672], ["Si", 0.1667, 0.1667, 0.1672], ["Si", 0.3333, 0.5, 0.1672], ["Si", 0.5, 0.8333, 0.1672], ["Si", 0.5, 0.3333, 0.1672], ["Si", 0.6667, 0.6667, 0.1672], ["Si", 0.8333, 0.0, 0.1672], ["Si", 0.6667, 0.1667, 0.1672], ["Si", 0.8333, 0.5, 0.1672], ["Si", 0.0, 0.8333, 0.1672], ["Si", 0.0, 0.3333, 0.1672], ["C", 1.0, 0.5, 0.181], ["C", 0.1667, 0.8333, 0.181], ["C", 0.0, 0.0, 0.181], ["C", 0.1667, 0.3333, 0.181], ["C", 0.3333, 0.6667, 0.181], ["C", 0.3333, 0.1667, 0.181], ["C", 0.5, 0.5, 0.181], ["C", 0.6667, 0.8333, 0.181], ["C", 0.5, 1.0, 0.181], ["C", 0.6667, 0.3333, 0.181], ["C", 0.8333, 0.6667, 0.181], ["C", 0.8333, 0.1667, 0.181], ["Si", 1.0, 0.5, 0.2229], ["Si", 0.1667, 0.8333, 0.2229], ["Si", 0.0, 0.0, 0.2229], ["Si", 0.1667, 0.3333, 0.2229], ["Si", 0.3333, 0.6667, 0.2229], ["Si", 0.3333, 0.1667, 0.2229], ["Si", 0.5, 0.5, 0.2229], ["Si", 0.6667, 0.8333, 0.2229], ["Si", 0.5, 1.0, 0.2229], ["Si", 0.6667, 0.3333, 0.2229], ["Si", 0.8333, 0.6667, 0.2229], ["Si", 0.8333, 0.1667, 0.2229], ["C", 0.1667, 0.6667, 0.2369], ["C", 0.3333, 0.0, 0.2369], ["C", 0.1667, 0.1667, 0.2369], ["C", 0.3333, 0.5, 0.2369], ["C", 0.5, 0.8333, 0.2369], ["C", 0.5, 0.3333, 0.2369], ["C", 0.6667, 0.6667, 0.2369], ["C", 0.8333, 0.0, 0.2369], ["C", 0.6667, 0.1667, 0.2369], ["C", 0.8333, 0.5, 0.2369], ["C", 0.0, 0.8333, 0.2369], ["C", 0.0, 0.3333, 0.2369], ["H", 0.1667, 0.6667, 0.2606], ["H", 0.3333, 0.0, 0.2606], ["H", 0.1667, 0.1667, 0.2606], ["H", 0.3333, 0.5, 0.2606], ["H", 0.5, 0.8333, 0.2606], ["H", 0.5, 0.3333, 0.2606], ["H", 0.6667, 0.6667, 0.2606], ["H", 0.8333, 0.0, 0.2606], ["H", 0.6667, 0.1667, 0.2606], ["H", 0.8333, 0.5, 0.2606], ["H", 0.0, 0.8333, 0.2606], ["H", 0.0, 0.3333, 0.2606], ["Al", 0.3447, 0.3498, 0.9426], ["O", 0.5147, 0.7209, 0.6846], ["N", 0.1629, 0.0951, 0.8083], ["O", 0.4924, 0.0228, 0.8517], ["N", 0.2974, 0.6923, 0.6488], ["Al", 0.0155, 0.7034, 0.8724], ["N", 0.984, 0.9093, 0.7423], ["N", 0.8433, 0.9762, 0.6941], ["N", 0.8026, 0.1426, 0.8089], ["N", 0.5195, 0.2092, 0.705], ["Si", 0.2582, 0.2708, 0.8233], ["Al", 0.8743, 0.4763, 0.8339], ["Al", 0.0637, 0.6556, 0.7795], ["O", 0.8556, 0.6311, 0.8471], ["O", 0.0365, 0.4661, 0.7339], ["N", 0.1887, 0.3491, 0.6452], ["N", 0.0992, 0.71, 0.6983], ["N", 0.9534, 0.2175, 0.8753], ["Al", 0.674, 0.2012, 0.8265], ["N", 0.5511, 0.012, 0.7614], ["Al", 0.3712, 0.2385, 0.8931], ["N", 0.6275, 0.8582, 0.8008], ["N", 0.2058, 0.2136, 0.9134], ["N", 0.1592, 0.3601, 0.8319], ["Si", 0.7468, 0.4088, 0.7649], ["N", 0.4945, 0.5026, 0.6431], ["O", 0.3407, 0.9215, 0.8025], ["Al", 0.0084, 0.3164, 0.8036], ["O", 0.0053, 0.9955, 0.6429], ["N", 0.8447, 0.6717, 0.9606], ["Al", 0.3506, 0.0449, 0.7113], ["Si", 0.1382, 0.6963, 0.6597], ["O", 0.292, 0.9901, 0.7504], ["Si", 0.8406, 0.9375, 0.7318], ["Al", 0.6818, 0.258, 0.8936], ["N", 0.6666, 0.3408, 0.9617], ["Si", 0.867, 0.1413, 0.6825], ["N", 0.6085, 0.6563, 0.8506], ["O", 0.7746, 0.2858, 0.7487], ["Si", 0.0688, 0.9216, 0.8215], ["N", 0.8367, 0.3915, 0.9139], ["Al", 0.1683, 0.5449, 0.8349], ["N", 0.3416, 0.7144, 0.847], ["N", 0.7276, 0.1514, 0.6942], ["O", 0.0192, 0.7152, 0.9112], ["Al", 0.2625, 0.7379, 0.7174], ["Al", 0.2139, 0.5198, 0.7522], ["Si", 0.0029, 0.6829, 0.9462], ["Al", 0.438, 0.5657, 0.7118], ["N", 0.7944, 0.4705, 0.6946], ["N", 0.687, 0.3285, 0.643], ["N", 0.4772, 0.1531, 0.9048], ["Al", 0.5947, 0.4477, 0.7997], ["O", 0.1485, 0.8681, 0.8501], ["Al", 0.6079, 0.1817, 0.6704], ["O", 0.3337, 0.8356, 0.9057], ["N", 0.889, 0.0288, 0.9197], ["Al", 0.9471, 0.5495, 0.7181], ["N", 0.7076, 0.8043, 0.6447], ["Si", 0.6978, 0.0186, 0.7789], ["Al", 0.1527, 0.025, 0.7679], ["N", 0.1613, 0.8494, 0.6432], ["Al", 0.8425, 0.8473, 0.9403], ["N", 0.7116, 0.6476, 0.7962], ["Al", 0.152, 0.3004, 0.8788], ["Si", 0.8136, 0.0662, 0.8888], ["N", 0.173, 0.4748, 0.9025], ["Al", 0.1803, 0.1997, 0.7106], ["Si", 0.7671, 0.7086, 0.832], ["O", 0.2398, 0.2046, 0.7478], ["N", 0.0118, 0.9996, 0.9624], ["O", 0.0906, 0.3331, 0.7684], ["N", 0.6739, 0.0777, 0.9073], ["Al", 0.3956, 0.3648, 0.7619], ["O", 0.6033, 0.5672, 0.6969], ["Al", 0.3203, 0.8336, 0.9453], ["Al", 0.5872, 0.6972, 0.774], ["Si", 0.3433, 0.3474, 0.6567], ["N", 0.3288, 0.67, 0.9596], ["N", 0.7028, 0.9181, 0.8661], ["Al", 0.043, 0.8533, 0.7074], ["Si", 0.8627, 0.8874, 0.6655], ["O", 0.4917, 0.3957, 0.915], ["Al", 0.1627, 0.4892, 0.9431], ["N", 0.0294, 0.2515, 0.7022], ["N", 0.3369, 0.191, 0.6437], ["Si", 0.3686, 0.9063, 0.7685], ["N", 0.9031, 0.8885, 0.8333], ["Al", 0.4908, 0.9941, 0.8911], ["O", 0.5206, 0.0082, 0.6459], ["Al", 0.1854, 0.0202, 0.6568], ["Si", 0.819, 0.4862, 0.6582], ["Al", 0.6153, 0.4101, 0.7109], ["O", 0.8641, 0.1553, 0.6455], ["N", 0.0427, 0.5562, 0.8618], ["N", 0.047, 0.8154, 0.7916], ["N", 0.2489, 0.7193, 0.759], ["Al", 0.1711, 0.4161, 0.6818], ["O", 0.8016, 0.6156, 0.6404], ["Si", 0.8306, 0.3532, 0.9493], ["Al", 0.8727, 0.7418, 0.768], ["N", 0.4051, 0.364, 0.8025], ["Al", 0.6572, 0.5354, 0.9354], ["N", 0.7548, 0.3151, 0.8576], ["N", 0.5897, 0.4058, 0.7532], ["O", 0.7123, 0.7772, 0.7445], ["N", 0.3262, 0.3722, 0.694], ["Al", 0.3229, 0.879, 0.8386], ["N", 0.9986, 0.5115, 0.961], ["O", 0.4759, 0.0057, 0.962], ["N", 0.6719, 0.8535, 0.9608], ["N", 0.4133, 0.5501, 0.7535], ["N", 0.1585, 0.8179, 0.9621], ["N", 0.996, 0.53, 0.6466], ["Al", 0.4527, 0.8441, 0.6703], ["N", 0.8304, 0.0667, 0.7519], ["N", 0.4867, 0.7001, 0.9038], ["N", 0.162, 0.3246, 0.9604], ["Al", 0.9664, 0.3968, 0.8857], ["O", 0.2658, 0.5716, 0.7088], ["N", 0.8284, 0.2011, 0.9635], ["N", 0.0284, 0.5055, 0.8052], ["Al", 0.3136, 0.6614, 0.8889], ["Al", 0.8072, 0.9894, 0.8303], ["N", 0.1845, 0.0364, 0.6963], ["O", 0.9011, 0.7807, 0.6825], ["O", 0.3585, 0.1984, 0.9637], ["Al", 0.9447, 0.2707, 0.7397], ["Al", 0.7376, 0.0352, 0.942], ["N", 0.5021, 0.523, 0.9613], ["Al", 0.4995, 0.1799, 0.9454], ["Si", 0.0607, 0.1352, 0.9372], ["N", 0.4041, 0.9072, 0.7032], ["Al", 0.5361, 0.7763, 0.8373], ["Si", 0.5956, 0.6466, 0.6652], ["O", 0.2953, 0.2608, 0.8598], ["N", 0.7156, 0.3711, 0.803], ["Al", 0.625, 0.131, 0.7272], ["Al", 0.5082, 0.6894, 0.9434], ["N", 0.8906, 0.5828, 0.7556], ["Si", 0.6391, 0.734, 0.8856], ["N", 0.7357, 0.7058, 0.912]]}, "structure_after_r2scan": {"lattice_angstrom": [[9.228, 5.328, 0.0], [-9.228, 5.328, 0.0], [0.0, 0.0, 45.181]], "sites_fractional": [["Si", 0.9994, 0.5017, 0.6071], ["Si", 0.1662, 0.8347, 0.6055], ["Si", 0.0002, 0.9974, 0.6046], ["Si", 0.1677, 0.3358, 0.6079], ["Si", 0.3252, 0.6673, 0.61], ["Si", 0.3382, 0.1716, 0.6055], ["Si", 0.4994, 0.4998, 0.6046], ["Si", 0.6739, 0.8247, 0.6073], ["Si", 0.5046, 0.9986, 0.608], ["Si", 0.6686, 0.3277, 0.6059], ["Si", 0.8266, 0.6531, 0.6049], ["Si", 0.8392, 0.1633, 0.6094], ["C", 0.1651, 0.6667, 0.5924], ["C", 0.3378, 0.0014, 0.5932], ["C", 0.1661, 0.1661, 0.5925], ["C", 0.3316, 0.5024, 0.593], ["C", 0.5023, 0.829, 0.5959], ["C", 0.5034, 0.334, 0.5917], ["C", 0.6662, 0.6619, 0.591], ["C", 0.8336, 0.9971, 0.5934], ["C", 0.6699, 0.1606, 0.5935], ["C", 0.8336, 0.4939, 0.5909], ["C", 0.9955, 0.8284, 0.5923], ["C", 0.9995, 0.3327, 0.5946], ["Si", 0.1663, 0.6661, 0.551], ["Si", 0.3348, 0.0006, 0.5511], ["Si", 0.1664, 0.1669, 0.5508], ["Si", 0.3325, 0.5011, 0.5513], ["Si", 0.5001, 0.8319, 0.5521], ["Si", 0.5007, 0.3335, 0.5505], ["Si", 0.6662, 0.6657, 0.5501], ["Si", 0.8328, 0.9996, 0.5511], ["Si", 0.6676, 0.1653, 0.5514], ["Si", 0.8336, 0.4988, 0.5502], ["Si", 0.9987, 0.8319, 0.5506], ["Si", 0.9995, 0.3333, 0.5517], ["C", 0.1667, 0.5, 0.537], ["C", 0.3333, 0.8333, 0.537], ["C", 0.1667, 1.0, 0.537], ["C", 0.3333, 0.3333, 0.537], ["C", 0.5, 0.6667, 0.537], ["C", 0.5, 0.1667, 0.537], ["C", 0.6667, 0.5, 0.537], ["C", 0.8333, 0.8333, 0.537], ["C", 0.6667, 1.0, 0.537], ["C", 0.8333, 0.3333, 0.537], ["C", 0.0, 0.6667, 0.537], ["C", 0.0, 0.1667, 0.537], ["Si", 0.1667, 0.5, 0.4951], ["Si", 0.3333, 0.8333, 0.4951], ["Si", 0.1667, 1.0, 0.4951], ["Si", 0.3333, 0.3333, 0.4951], ["Si", 0.5, 0.6667, 0.4951], ["Si", 0.5, 0.1667, 0.4951], ["Si", 0.6667, 0.5, 0.4951], ["Si", 0.8333, 0.8333, 0.4951], ["Si", 0.6667, 1.0, 0.4951], ["Si", 0.8333, 0.3333, 0.4951], ["Si", 0.0, 0.6667, 0.4951], ["Si", 0.0, 0.1667, 0.4951], ["C", 0.1667, 0.6667, 0.4811], ["C", 0.3333, 0.0, 0.4811], ["C", 0.1667, 0.1667, 0.4811], ["C", 0.3333, 0.5, 0.4811], ["C", 0.5, 0.8333, 0.4811], ["C", 0.5, 0.3333, 0.4811], ["C", 0.6667, 0.6667, 0.4811], ["C", 0.8333, 0.0, 0.4811], ["C", 0.6667, 0.1667, 0.4811], ["C", 0.8333, 0.5, 0.4811], ["C", 0.0, 0.8333, 0.4811], ["C", 0.0, 0.3333, 0.4811], ["Si", 0.1667, 0.6667, 0.4393], ["Si", 0.3333, 0.0, 0.4393], ["Si", 0.1667, 0.1667, 0.4393], ["Si", 0.3333, 0.5, 0.4393], ["Si", 0.5, 0.8333, 0.4393], ["Si", 0.5, 0.3333, 0.4393], ["Si", 0.6667, 0.6667, 0.4393], ["Si", 0.8333, 0.0, 0.4393], ["Si", 0.6667, 0.1667, 0.4393], ["Si", 0.8333, 0.5, 0.4393], ["Si", 0.0, 0.8333, 0.4393], ["Si", 0.0, 0.3333, 0.4393], ["C", 1.0, 0.5, 0.4255], ["C", 0.1667, 0.8333, 0.4255], ["C", 0.0, 0.0, 0.4255], ["C", 0.1667, 0.3333, 0.4255], ["C", 0.3333, 0.6667, 0.4255], ["C", 0.3333, 0.1667, 0.4255], ["C", 0.5, 0.5, 0.4255], ["C", 0.6667, 0.8333, 0.4255], ["C", 0.5, 1.0, 0.4255], ["C", 0.6667, 0.3333, 0.4255], ["C", 0.8333, 0.6667, 0.4255], ["C", 0.8333, 0.1667, 0.4255], ["Si", 1.0, 0.5, 0.3836], ["Si", 0.1667, 0.8333, 0.3836], ["Si", 0.0, 0.0, 0.3836], ["Si", 0.1667, 0.3333, 0.3836], ["Si", 0.3333, 0.6667, 0.3836], ["Si", 0.3333, 0.1667, 0.3836], ["Si", 0.5, 0.5, 0.3836], ["Si", 0.6667, 0.8333, 0.3836], ["Si", 0.5, 1.0, 0.3836], ["Si", 0.6667, 0.3333, 0.3836], ["Si", 0.8333, 0.6667, 0.3836], ["Si", 0.8333, 0.1667, 0.3836], ["C", 0.1667, 0.6667, 0.3697], ["C", 0.3333, 0.0, 0.3697], ["C", 0.1667, 0.1667, 0.3697], ["C", 0.3333, 0.5, 0.3697], ["C", 0.5, 0.8333, 0.3697], ["C", 0.5, 0.3333, 0.3697], ["C", 0.6667, 0.6667, 0.3697], ["C", 0.8333, 0.0, 0.3697], ["C", 0.6667, 0.1667, 0.3697], ["C", 0.8333, 0.5, 0.3697], ["C", 0.0, 0.8333, 0.3697], ["C", 0.0, 0.3333, 0.3697], ["H", 0.1667, 0.6667, 0.346], ["H", 0.3333, 0.0, 0.346], ["H", 0.1667, 0.1667, 0.346], ["H", 0.3333, 0.5, 0.346], ["H", 0.5, 0.8333, 0.346], ["H", 0.5, 0.3333, 0.346], ["H", 0.6667, 0.6667, 0.346], ["H", 0.8333, 0.0, 0.346], ["H", 0.6667, 0.1667, 0.346], ["H", 0.8333, 0.5, 0.346], ["H", 0.0, 0.8333, 0.346], ["H", 0.0, 0.3333, 0.346], ["Si", 0.0024, 0.5051, 0.0011], ["Si", 0.163, 0.8333, 0.9998], ["Si", 0.0037, 0.0011, 0.9995], ["Si", 0.1634, 0.3304, 0.9994], ["Si", 0.3305, 0.6664, 0.9991], ["Si", 0.3352, 0.1732, 0.0009], ["Si", 0.5014, 0.508, 0.9993], ["Si", 0.6701, 0.8411, 0.9991], ["Si", 0.4961, 0.002, 0.0006], ["Si", 0.6644, 0.3375, 0.0005], ["Si", 0.8347, 0.6687, 0.9996], ["Si", 0.8334, 0.174, 0.0006], ["C", 0.168, 0.6695, 0.0144], ["C", 0.3309, 0.0027, 0.0134], ["C", 0.1678, 0.1686, 0.014], ["C", 0.331, 0.5006, 0.0131], ["C", 0.4986, 0.8354, 0.0128], ["C", 0.5005, 0.3397, 0.0142], ["C", 0.6689, 0.6723, 0.0132], ["C", 0.8359, 0.0059, 0.0134], ["C", 0.6625, 0.168, 0.0141], ["C", 0.8333, 0.5017, 0.0141], ["C", 0.999, 0.8336, 0.0143], ["C", 0.0015, 0.3375, 0.0141], ["Si", 0.1669, 0.6667, 0.0559], ["Si", 0.3324, 0.0003, 0.0557], ["Si", 0.1668, 0.167, 0.0557], ["Si", 0.3325, 0.4999, 0.0553], ["Si", 0.4997, 0.8335, 0.0553], ["Si", 0.5003, 0.3348, 0.0558], ["Si", 0.6674, 0.6678, 0.0553], ["Si", 0.8337, 0.0008, 0.0553], ["Si", 0.6654, 0.1664, 0.0558], ["Si", 0.8333, 0.5003, 0.0558], ["Si", 0.9995, 0.8331, 0.0557], ["Si", 0.0007, 0.3342, 0.0558], ["C", 0.1667, 0.5, 0.0695], ["C", 0.3333, 0.8333, 0.0695], ["C", 0.1667, 1.0, 0.0695], ["C", 0.3333, 0.3333, 0.0695], ["C", 0.5, 0.6667, 0.0695], ["C", 0.5, 0.1667, 0.0695], ["C", 0.6667, 0.5, 0.0695], ["C", 0.8333, 0.8333, 0.0695], ["C", 0.6667, 1.0, 0.0695], ["C", 0.8333, 0.3333, 0.0695], ["C", 0.0, 0.6667, 0.0695], ["C", 0.0, 0.1667, 0.0695], ["Si", 0.1667, 0.5, 0.1115], ["Si", 0.3333, 0.8333, 0.1115], ["Si", 0.1667, 1.0, 0.1115], ["Si", 0.3333, 0.3333, 0.1115], ["Si", 0.5, 0.6667, 0.1115], ["Si", 0.5, 0.1667, 0.1115], ["Si", 0.6667, 0.5, 0.1115], ["Si", 0.8333, 0.8333, 0.1115], ["Si", 0.6667, 1.0, 0.1115], ["Si", 0.8333, 0.3333, 0.1115], ["Si", 0.0, 0.6667, 0.1115], ["Si", 0.0, 0.1667, 0.1115], ["C", 0.1667, 0.6667, 0.1254], ["C", 0.3333, 0.0, 0.1254], ["C", 0.1667, 0.1667, 0.1254], ["C", 0.3333, 0.5, 0.1254], ["C", 0.5, 0.8333, 0.1254], ["C", 0.5, 0.3333, 0.1254], ["C", 0.6667, 0.6667, 0.1254], ["C", 0.8333, 0.0, 0.1254], ["C", 0.6667, 0.1667, 0.1254], ["C", 0.8333, 0.5, 0.1254], ["C", 0.0, 0.8333, 0.1254], ["C", 0.0, 0.3333, 0.1254], ["Si", 0.1667, 0.6667, 0.1672], ["Si", 0.3333, 0.0, 0.1672], ["Si", 0.1667, 0.1667, 0.1672], ["Si", 0.3333, 0.5, 0.1672], ["Si", 0.5, 0.8333, 0.1672], ["Si", 0.5, 0.3333, 0.1672], ["Si", 0.6667, 0.6667, 0.1672], ["Si", 0.8333, 0.0, 0.1672], ["Si", 0.6667, 0.1667, 0.1672], ["Si", 0.8333, 0.5, 0.1672], ["Si", 0.0, 0.8333, 0.1672], ["Si", 0.0, 0.3333, 0.1672], ["C", 1.0, 0.5, 0.181], ["C", 0.1667, 0.8333, 0.181], ["C", 0.0, 0.0, 0.181], ["C", 0.1667, 0.3333, 0.181], ["C", 0.3333, 0.6667, 0.181], ["C", 0.3333, 0.1667, 0.181], ["C", 0.5, 0.5, 0.181], ["C", 0.6667, 0.8333, 0.181], ["C", 0.5, 1.0, 0.181], ["C", 0.6667, 0.3333, 0.181], ["C", 0.8333, 0.6667, 0.181], ["C", 0.8333, 0.1667, 0.181], ["Si", 1.0, 0.5, 0.2229], ["Si", 0.1667, 0.8333, 0.2229], ["Si", 0.0, 0.0, 0.2229], ["Si", 0.1667, 0.3333, 0.2229], ["Si", 0.3333, 0.6667, 0.2229], ["Si", 0.3333, 0.1667, 0.2229], ["Si", 0.5, 0.5, 0.2229], ["Si", 0.6667, 0.8333, 0.2229], ["Si", 0.5, 1.0, 0.2229], ["Si", 0.6667, 0.3333, 0.2229], ["Si", 0.8333, 0.6667, 0.2229], ["Si", 0.8333, 0.1667, 0.2229], ["C", 0.1667, 0.6667, 0.2369], ["C", 0.3333, 0.0, 0.2369], ["C", 0.1667, 0.1667, 0.2369], ["C", 0.3333, 0.5, 0.2369], ["C", 0.5, 0.8333, 0.2369], ["C", 0.5, 0.3333, 0.2369], ["C", 0.6667, 0.6667, 0.2369], ["C", 0.8333, 0.0, 0.2369], ["C", 0.6667, 0.1667, 0.2369], ["C", 0.8333, 0.5, 0.2369], ["C", 0.0, 0.8333, 0.2369], ["C", 0.0, 0.3333, 0.2369], ["H", 0.1667, 0.6667, 0.2606], ["H", 0.3333, 0.0, 0.2606], ["H", 0.1667, 0.1667, 0.2606], ["H", 0.3333, 0.5, 0.2606], ["H", 0.5, 0.8333, 0.2606], ["H", 0.5, 0.3333, 0.2606], ["H", 0.6667, 0.6667, 0.2606], ["H", 0.8333, 0.0, 0.2606], ["H", 0.6667, 0.1667, 0.2606], ["H", 0.8333, 0.5, 0.2606], ["H", 0.0, 0.8333, 0.2606], ["H", 0.0, 0.3333, 0.2606], ["Al", 0.3447, 0.3454, 0.9425], ["O", 0.514, 0.713, 0.6844], ["N", 0.1661, 0.0852, 0.8084], ["O", 0.4928, 0.0141, 0.8517], ["N", 0.2989, 0.6906, 0.648], ["Al", 0.0151, 0.6937, 0.8723], ["N", 0.9856, 0.8998, 0.7421], ["N", 0.8444, 0.9676, 0.6944], ["N", 0.8037, 0.1322, 0.8089], ["N", 0.52, 0.2013, 0.7046], ["Si", 0.2594, 0.2611, 0.8234], ["Al", 0.8755, 0.4671, 0.8339], ["Al", 0.0647, 0.6462, 0.7796], ["O", 0.856, 0.6219, 0.8469], ["O", 0.0375, 0.4558, 0.7337], ["N", 0.1894, 0.3459, 0.6453], ["N", 0.0987, 0.7012, 0.6981], ["N", 0.9543, 0.2105, 0.8752], ["Al", 0.6768, 0.1922, 0.8266], ["N", 0.5522, 0.0007, 0.7608], ["Al", 0.3717, 0.2323, 0.8933], ["N", 0.6283, 0.8481, 0.8007], ["N", 0.2057, 0.207, 0.9134], ["N", 0.1605, 0.3504, 0.8318], ["Si", 0.7484, 0.3992, 0.7649], ["N", 0.4929, 0.4974, 0.6429], ["O", 0.3432, 0.9106, 0.8023], ["Al", 0.0097, 0.3065, 0.8036], ["O", 0.0045, 0.9903, 0.6429], ["N", 0.8447, 0.6677, 0.9607], ["Al", 0.3511, 0.0362, 0.7111], ["Si", 0.1393, 0.6918, 0.6594], ["O", 0.2935, 0.9805, 0.7503], ["Si", 0.8424, 0.9281, 0.732], ["Al", 0.6812, 0.2498, 0.8935], ["N", 0.6669, 0.3386, 0.9614], ["Si", 0.8657, 0.1318, 0.6826], ["N", 0.6097, 0.6484, 0.8507], ["O", 0.7752, 0.2762, 0.7484], ["Si", 0.0689, 0.9113, 0.8214], ["N", 0.8364, 0.3835, 0.9138], ["Al", 0.1684, 0.535, 0.8351], ["N", 0.3419, 0.7053, 0.847], ["N", 0.7246, 0.139, 0.6939], ["O", 0.0197, 0.7064, 0.9111], ["Al", 0.2621, 0.7282, 0.7172], ["Al", 0.2142, 0.5104, 0.7523], ["Si", 0.0022, 0.6777, 0.9462], ["Al", 0.4374, 0.5569, 0.7116], ["N", 0.7958, 0.4642, 0.6945], ["N", 0.6879, 0.3236, 0.643], ["N", 0.4769, 0.1459, 0.9048], ["Al", 0.5957, 0.4362, 0.7997], ["O", 0.1478, 0.8572, 0.8497], ["Al", 0.6098, 0.1759, 0.6701], ["O", 0.3348, 0.8286, 0.9059], ["N", 0.8898, 0.0241, 0.9197], ["Al", 0.9484, 0.5397, 0.7181], ["N", 0.7077, 0.7992, 0.6446], ["Si", 0.6986, 0.0084, 0.7788], ["Al", 0.1543, 0.0136, 0.768], ["N", 0.1613, 0.8449, 0.6431], ["Al", 0.8421, 0.842, 0.9405], ["N", 0.7125, 0.6366, 0.796], ["Al", 0.1526, 0.293, 0.8786], ["Si", 0.814, 0.0593, 0.8886], ["N", 0.1745, 0.4678, 0.9025], ["Al", 0.1805, 0.19, 0.7109], ["Si", 0.7667, 0.6982, 0.8319], ["O", 0.2412, 0.1949, 0.7479], ["N", 0.0115, 0.9947, 0.9624], ["O", 0.0915, 0.3234, 0.7685], ["N", 0.6734, 0.0702, 0.9068], ["Al", 0.3961, 0.3551, 0.762], ["O", 0.6018, 0.5573, 0.6965], ["Al", 0.3197, 0.8292, 0.9453], ["Al", 0.588, 0.6864, 0.7741], ["Si", 0.3428, 0.3416, 0.6566], ["N", 0.328, 0.6655, 0.9595], ["N", 0.7057, 0.9099, 0.8662], ["Al", 0.0427, 0.8439, 0.7071], ["Si", 0.8625, 0.8803, 0.6654], ["O", 0.4922, 0.3889, 0.9153], ["Al", 0.1621, 0.484, 0.9429], ["N", 0.0287, 0.2409, 0.7022], ["N", 0.3348, 0.1857, 0.6434], ["Si", 0.3699, 0.8961, 0.7682], ["N", 0.9025, 0.878, 0.8325], ["Al", 0.4894, 0.9871, 0.891], ["O", 0.5211, 0.0033, 0.6456], ["Al", 0.1851, 0.0145, 0.6567], ["Si", 0.8191, 0.4819, 0.6581], ["Al", 0.6166, 0.4018, 0.7109], ["O", 0.8643, 0.1492, 0.6455], ["N", 0.0417, 0.5464, 0.8615], ["N", 0.0488, 0.807, 0.7911], ["N", 0.2493, 0.7096, 0.7587], ["Al", 0.1706, 0.4055, 0.6824], ["O", 0.7969, 0.6083, 0.6402], ["Si", 0.8301, 0.3486, 0.9492], ["Al", 0.873, 0.7317, 0.7678], ["N", 0.4065, 0.354, 0.8025], ["Al", 0.6575, 0.53, 0.9358], ["N", 0.7565, 0.3064, 0.8576], ["N", 0.5908, 0.3958, 0.7534], ["O", 0.7148, 0.7671, 0.7448], ["N", 0.3254, 0.3631, 0.6941], ["Al", 0.3236, 0.8702, 0.8384], ["N", 0.9979, 0.5072, 0.961], ["O", 0.474, 0.0017, 0.9621], ["N", 0.6718, 0.8488, 0.9606], ["N", 0.4132, 0.5406, 0.7534], ["N", 0.1577, 0.813, 0.9619], ["N", 0.9958, 0.528, 0.646], ["Al", 0.4536, 0.838, 0.6699], ["N", 0.8318, 0.0571, 0.752], ["N", 0.4878, 0.6926, 0.9037], ["N", 0.1615, 0.3195, 0.9602], ["Al", 0.9655, 0.3884, 0.8856], ["O", 0.2657, 0.5622, 0.7084], ["N", 0.8284, 0.1968, 0.9632], ["N", 0.0293, 0.4953, 0.8051], ["Al", 0.3151, 0.6542, 0.8888], ["Al", 0.807, 0.9786, 0.8301], ["N", 0.1847, 0.028, 0.6962], ["O", 0.9027, 0.7736, 0.6819], ["O", 0.3586, 0.1954, 0.9638], ["Al", 0.9454, 0.2604, 0.7399], ["Al", 0.7386, 0.0305, 0.9417], ["N", 0.5014, 0.5187, 0.9611], ["Al", 0.4992, 0.1766, 0.9452], ["Si", 0.0609, 0.1302, 0.9373], ["N", 0.4022, 0.8978, 0.7028], ["Al", 0.537, 0.7684, 0.8374], ["Si", 0.5959, 0.6401, 0.665], ["O", 0.2975, 0.253, 0.8599], ["N", 0.7169, 0.3601, 0.8028], ["Al", 0.625, 0.1225, 0.727], ["Al", 0.5075, 0.6847, 0.9434], ["N", 0.8922, 0.5732, 0.7556], ["Si", 0.6408, 0.7268, 0.8856], ["N", 0.7387, 0.6999, 0.9119]]}, "definitions": "The barrier for holes is the channel's valence edge less the insulator's, and that for electrons is the insulator's conduction edge less the channel's. By our own rule, the glass's valence edge passes over one filled level for every 20 anions, which in oxides usually puts it 0.2 to 0.7 eV under the highest, and with nitrogen can put it further. Its conduction edge passes over up to as many empty levels that are spread over fewer than ten atoms.", "run_times": ["r²SCAN and HSE06 on the channel's crystal (8 atoms): 8 s on 16 vCPUs (Intel Xeon).", "melt, quench and vibrations of the glass with PET-MAD, 6 runs (133 atoms): 2,437 to 2,670 s each on 4 vCPUs (AMD EPYC).", "r²SCAN relaxation of the glass in the DFT code, 6 runs (133 atoms): 77 to 305 s each on 16 vCPUs (AMD EPYC, Intel Xeon).", "levels of the glass in the DFT code, once with HSE06 and twice with dielectric-dependent PBE0, 6 runs (133 atoms): 147 to 272 s each on 16 vCPUs (AMD EPYC, Intel Xeon).", "melt and quench of the insulator on the channel with PET-MAD, 10 runs (310 atoms): 825 to 1,618 s each on 16 vCPUs (AMD EPYC, Intel Xeon).", "r²SCAN relaxation of the stack in the DFT code, 10 runs (406 atoms): 157 to 269 s each on 16 vCPUs (AMD EPYC, Intel Xeon)."]}